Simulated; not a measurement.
{"formula": "NpAu2Si2", "space_group": "I4/mmm", "property": "Bader charges", "method": {"name": "r²SCAN, with Bader's analysis of the density", "program": "our DFT code", "known_error": "In our tests on over 100 crystals, our DFT code's and VASP's mean charges of an element differed by 0.01 e in the median, and by about 0.3 e at most, in perchlorates, where our DFT code's match a calculation with all the electrons."}, "notes": ["A Bader charge is not an oxidation state: in a salt it's usually smaller, and in an alloy it also counts how the atoms share the space.", "Our own script averages the atoms' charges, and gives any maximum of the density on a bond between two like atoms of a non-metal or metalloid to those atoms.", "The values leave out spin–orbit coupling.", "The remaining notes are on the crystal's structure and ground state.", "A partly filled 5f shell has several states in r²SCAN, and a calculation can end in one that is up to 0.1 eV per atom above the lowest, with another gap and another ranking of the magnetic orders. In our tests, r²SCAN's volumes for metals with moments on uranium, plutonium or americium ran from 6% too small to 15% too large.", "The ground state's moments on neptunium are the spins alone, without the orbital moments that spin–orbit coupling brings. The real moments on neptunium, and their order, may be quite different, and in many such metals they vanish.", "DFT can miss strong correlation in the 5f bands of neptunium, so the real states at the Fermi level may be quite different.", "r²SCAN can give a metal moments that are too large, or that the real one lacks, and can choose the wrong order."], "caution": "Some of these results are doubtful; see the notes after them.", "structure": {"cell": {"a": 4.276, "c": 10.286}, "sites": [["Np", "2a", 0, 0, 0], ["Au", "4d", 0, 0.5, 0.25], ["Si", "4e", 0, 0, 0.3877]], "relaxed_in": "r²SCAN", "starting_structure": "a measured one from the Crystallography Open Database"}, "values": {"mean_charges_e": null}, "ground_state": {"method": "r²SCAN", "program": "our DFT code", "energy_above_hull_meV_per_atom": 0, "magnetic_order": "antiferromagnetic"}, "notes_on_the_results": {"notes": ["A run for this analysis departs from the ground state's: the energy differs by over 25 meV per atom. So one of the two isn't converged, or they are in different states. For that reason its figures, which follow, don't count as the crystal's values.", "Bader charges, in e, as each element's mean: Np +1.56, Au −0.86 and Si +0.08.", "The atoms' regions have mean volumes, in Å³, of: Np 21.2, Au 21.1 and Si 15.3.", "The remaining notes are on the crystal's structure and ground state.", "In its magnetic order, a distortion shifts atoms by up to 0.02 Å, which is averaged out in the structure that is given."]}, "run_times": {"this_property": ["Our DFT code, r²SCAN single point with Bader charges (10 atoms, 480 k-points, spin-polarised): 72 s on 16 vCPUs (AMD EPYC)."]}}